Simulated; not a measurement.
{"material": "amorphous SiO₂/largely crystalline HfO₂ with an oxide layer of 50% Sm and 50% Te", "family": "dipole layers between amorphous silica and largely crystalline hafnia", "design": {"dopant": "Sm", "codopant": "Te", "share": 50}, "added_cations_1e14_per_cm2": {"Sm": 3.63, "Te": 3.63}, "method": "Learned potentials made this structure. NEP89 quenched the two films, and PET-MAD relaxed them, and then, with every mass set to 25 u, melted the middle of the stack at 5000 K, held it at 3200 K for 4.5 ps, cooled it to 1400 K in 9 ps and then to 100 K, and relaxed it. r²SCAN in our DFT code at 500 eV (PAW, Γ point, dipole correction) then relaxed it for up to 12 steps, towards 0.12 eV/Å. Atoms tagged 0 stayed where the potentials put them, and those tagged 2 moved as one body. The undoped stacks' and crystalline oxides' values were calculated beforehand in our DFT code, with the same PAW files. A threshold shift is the vacuum step of a blank, which is the same stack with a layer of HfO₂, less this stack's. The learned potential is poor for open 4f shells, so it melted Y in place of Sm, and only the DFT relaxation tells the two apart. There Sm is trivalent, with its 4f electrons held in the core, so their levels are left out of the gap.", "check_against_measurements": "This method missed its check: for six elements, differences between mean shifts were 0.32 V off, where 0.25 was allowed and predicting no change gives 0.44. That supports a large change's direction, and not its size. The other quantities are unchecked. No measured shift was compared for Sm. No measured shift was compared for Te.", "limits": "There is no silicon channel, gate metal or fixed charge, and the layer was put at the interface by hand. The potentials have no explicit long-range electrostatics. PET-MAD's energies favour large dipoles more than r²SCAN's do, so it probably exaggerates differences between layers. The slab's free faces can set its gap. The melt's height is fixed by an assumed volume for each oxide, which the added thickness mostly repeats.", "note": "This is one small glass. Its step scatters from glass to glass by 0.6 to 1.2 V, depending on the layer, so only the mean of many is a prediction. A state's shares are as our DFT code divides it among the atoms, and another division would give other shares.", "caution": "Some of these results are doubtful; see the notes after them.", "zero_of_the_shifts": "The blank only adds HfO₂ to HfO₂, which should shift nothing, yet its vacuum step lies 0.26 ± 0.05 V from that of the stack with no layer, for an unknown cause. So the zero of these shifts is unsure by about that much, and those from the blank were mostly more negative than the measured ones.", "threshold_shift_of_all_cells_V": {"mean": -0.492, "standard_error": 0.078, "cells": 128, "mean_from_the_stack_with_no_layer": -0.228}, "r2SCAN": {"vacuum_step_hafnia_less_silica_eV": -0.906, "slab_gap_eV": 3.613, "highest_filled_state_shares": {"O": 0.94, "Si": 0.0, "Hf": 0.06, "Te": 0.0, "Sm": 0.0}, "lowest_empty_state_shares": {"O": 0.44, "Si": 0.0, "Hf": 0.05, "Te": 0.47, "Sm": 0.03}, "threshold_shift_V": -0.044, "largest_force_left_eV_per_angstrom": 0.524, "dopants": {"Sm": {"effective_coordination_number": 6.22, "oxygen_bond_angstrom": 2.37, "share_of_its_oxygens_on_Si": 0.31, "share_of_its_oxygens_on_Hf": 0.69}, "Te": {"effective_coordination_number": 3.02, "oxygen_bond_angstrom": 1.906, "share_of_its_oxygens_on_Si": 0.08, "share_of_its_oxygens_on_Hf": 0.75}}, "Si_O_Si_bridges": 45, "oxygens_on_one_Si": 6, "O_O_bonds": 0}, "structure_from_the_learned_potentials": {"cell_angstrom": [10.5, 10.5, 30.0], "elements": "O O O O Si O O Si O O O Si O O Si O O Si O O O O O O O O O O Si O Si O Si O O Si O Si O O O O Si O Si O O Si O O Si Si Si O O Si O O O O O Si Si O Si Si O Si Si Si O O O O O O O O O O Hf Hf Hf Hf Hf O Hf O O Hf Hf O O O O O O O O Hf O O O Hf Hf O Hf O O Hf Hf O Hf O O Hf O O O O O O Hf O O Hf Hf Hf O O Hf Hf Hf O Hf O O O O O O O O O O Te O Te O Te O O O Sm O O O Te Sm Sm Sm O O O O O", "tags": "0100001010110000100011001011011001110111011010101010100011111110001101102121212122212111221212222211221212211112222121111221121121112222111112211111111111111111111111", "positions_angstrom": [[1.927, 1.31, 7.808], [8.322, 8.769, 12.86], [3.949, 4.829, 6.037], [0.362, 1.265, 5.688], [1.901, 1.433, 6.176], [4.692, 8.739, 5.553], [3.799, 6.644, 12.023], [2.369, 4.428, 6.167], [1.247, 1.528, 12.418], [0.579, 6.617, 7.611], [9.333, 0.803, 16.305], [7.374, 7.556, 13.532], [9.398, 4.539, 7.388], [5.057, 4.369, 8.238], [8.849, 8.543, 6.233], [2.846, 0.21, 5.661], [0.699, 9.355, 12.109], [0.757, 1.27, 8.925], [10.086, 7.746, 5.512], [2.122, 8.178, 6.032], [9.328, 0.599, 12.334], [6.87, 6.673, 12.29], [7.41, 8.107, 5.6], [7.438, 3.297, 8.614], [5.42, 2.864, 10.417], [5.612, 6.641, 6.847], [4.896, 7.9, 9.712], [2.575, 8.423, 10.54], [5.364, 5.053, 6.807], [0.968, 4.094, 11.951], [4.229, 2.711, 11.52], [6.166, 9.104, 7.671], [8.04, 3.655, 7.136], [2.85, 2.669, 10.65], [0.19, 5.232, 9.734], [9.023, 8.26, 9.406], [9.86, 1.13, 8.12], [0.342, 0.289, 12.902], [4.478, 1.199, 12.106], [0.441, 2.464, 9.965], [2.357, 2.89, 5.614], [8.484, 9.572, 10.238], [7.652, 5.951, 11.066], [6.804, 4.389, 6.326], [1.371, 2.659, 11.27], [1.598, 4.3, 7.623], [4.691, 9.12, 11.98], [5.981, 8.136, 6.364], [6.801, 0.197, 11.886], [1.528, 5.65, 5.412], [5.276, 0.003, 11.384], [9.491, 1.085, 6.533], [6.113, 3.876, 9.38], [8.904, 10.156, 6.081], [3.611, 9.394, 7.859], [0.962, 7.053, 6.094], [3.992, 3.717, 12.713], [0.079, 8.148, 9.799], [8.222, 7.021, 10.014], [1.142, 0.017, 9.852], [6.556, 5.112, 10.294], [8.251, 10.039, 11.776], [4.005, 7.908, 11.103], [8.875, 8.168, 7.807], [4.966, 9.235, 8.75], [0.256, 5.11, 8.126], [0.593, 6.546, 12.232], [0.012, 5.341, 11.35], [3.306, 9.262, 6.26], [1.142, 9.075, 10.552], [5.178, 10.491, 9.76], [8.444, 2.309, 6.313], [2.608, 6.561, 24.526], [2.637, 10.349, 20.985], [2.604, 1.312, 24.528], [0.489, 9.974, 18.424], [6.106, 9.001, 24.584], [9.601, 10.457, 20.915], [4.353, 1.351, 22.574], [5.05, 8.561, 17.073], [9.606, 5.19, 23.054], [4.356, 2.604, 24.158], [0.857, 7.853, 24.156], [2.869, 3.923, 19.277], [7.855, 7.854, 24.156], [7.547, 2.911, 19.16], [0.904, 6.358, 20.447], [9.415, 8.408, 16.039], [7.855, 1.354, 22.573], [0.856, 2.603, 24.157], [8.417, 6.689, 16.697], [2.606, 9.002, 24.588], [0.934, 4.706, 19.216], [0.857, 4.075, 22.768], [0.852, 1.353, 22.572], [2.606, 3.753, 24.586], [9.604, 6.558, 24.526], [7.853, 6.604, 22.571], [6.429, 0.324, 16.589], [4.254, 6.878, 20.435], [6.104, 6.56, 24.526], [9.606, 3.749, 24.579], [5.726, 8.165, 19.92], [2.608, 10.44, 23.059], [0.891, 9.559, 20.3], [6.106, 1.311, 24.528], [6.106, 5.19, 23.055], [2.972, 3.454, 17.335], [9.545, 5.455, 20.888], [9.464, 3.997, 19.39], [4.1, 1.224, 20.403], [7.855, 9.327, 22.768], [6.106, 10.44, 23.058], [9.606, 8.998, 24.579], [6.106, 3.752, 24.583], [8.088, 1.281, 20.478], [4.354, 6.601, 22.569], [4.796, 3.134, 19.909], [0.536, 2.974, 15.141], [9.5, 2.679, 20.74], [6.08, 5.612, 20.852], [4.356, 4.075, 22.769], [4.355, 7.852, 24.156], [3.914, 1.47, 15.442], [6.391, 6.251, 16.414], [7.856, 2.604, 24.157], [6.016, 9.653, 18.526], [4.375, 3.438, 15.971], [4.356, 9.325, 22.769], [2.724, 5.347, 20.947], [9.268, 9.646, 17.564], [6.076, 4.455, 19.1], [9.607, 10.44, 23.056], [0.86, 9.326, 22.77], [2.606, 5.19, 23.056], [7.855, 4.076, 22.767], [7.856, 0.306, 18.624], [6.184, 0.412, 20.825], [2.412, 2.214, 19.965], [10.151, 7.928, 20.253], [2.346, 7.812, 20.146], [9.606, 1.308, 24.529], [0.855, 6.601, 22.572], [7.93, 5.471, 18.708], [9.143, 4.828, 16.104], [5.542, 0.678, 14.92], [4.33, 5.609, 18.861], [0.57, 1.699, 16.464], [9.996, 2.784, 17.742], [0.526, 5.104, 16.41], [4.494, 0.295, 18.728], [7.916, 8.201, 18.188], [8.921, 5.1, 11.626], [7.667, 2.252, 16.969], [10.342, 6.5, 17.577], [6.137, 8.167, 14.403], [1.008, 6.216, 14.9], [4.976, 7.244, 15.742], [2.656, 5.34, 13.226], [7.928, 7.091, 20.3], [10.387, 7.974, 14.017], [6.338, 2.394, 14.985], [8.426, 6.8, 14.467], [3.884, 5.113, 15.089], [5.885, 3.657, 17.227], [0.467, 10.246, 14.388]]}, "structure_after_r2SCAN": {"cell_angstrom": [10.5, 10.5, 30.0], "elements": "O O O O Si O O Si O O O Si O O Si O O Si O O O O O O O O O O Si O Si O Si O O Si O Si O O O O Si O Si O O Si O O Si Si Si O O Si O O O O O Si Si O Si Si O Si Si Si O O O O O O O O O O Hf Hf Hf Hf Hf O Hf O O Hf Hf O O O O O O O O Hf O O O Hf Hf O Hf O O Hf Hf O Hf O O Hf O O O O O O Hf O O Hf Hf Hf O O Hf Hf Hf O Hf O O O O O O O O O O Te O Te O Te O O O Sm O O O Te Sm Sm Sm O O O O O", "tags": "0100001010110000100011001011011001110111011010101010100011111110001101102121212122212111221212222211221212211112222121111221121121112222111112211111111111111111111111", "positions_angstrom": [[1.927, 1.31, 7.808], [8.278, 8.762, 12.819], [3.949, 4.829, 6.037], [0.362, 1.265, 5.688], [1.901, 1.433, 6.176], [4.692, 8.739, 5.553], [3.869, 6.516, 11.809], [2.369, 4.428, 6.167], [1.306, 1.56, 12.35], [0.579, 6.617, 7.611], [10.15, 1.426, 16.056], [7.406, 7.542, 13.575], [9.398, 4.539, 7.388], [5.057, 4.369, 8.238], [8.849, 8.543, 6.233], [2.846, 0.21, 5.661], [0.707, 9.392, 11.984], [0.757, 1.27, 8.925], [10.086, 7.746, 5.512], [2.122, 8.178, 6.032], [9.354, 0.588, 12.364], [6.906, 6.614, 12.36], [7.41, 8.107, 5.6], [7.438, 3.297, 8.614], [5.499, 2.911, 10.515], [5.612, 6.641, 6.847], [4.938, 7.876, 9.649], [2.616, 8.415, 10.485], [5.364, 5.053, 6.807], [0.869, 4.114, 11.992], [4.395, 2.729, 11.711], [6.166, 9.104, 7.671], [8.04, 3.655, 7.136], [2.976, 3.021, 10.95], [0.169, 5.207, 9.72], [9.041, 8.28, 9.404], [9.86, 1.13, 8.12], [0.42, 0.313, 12.825], [4.456, 1.146, 12.089], [0.613, 2.51, 9.931], [2.357, 2.89, 5.614], [8.543, 9.612, 10.225], [7.649, 5.963, 11.078], [6.804, 4.389, 6.326], [1.43, 2.763, 11.297], [1.598, 4.3, 7.623], [4.72, 9.051, 11.94], [5.981, 8.136, 6.364], [6.81, 0.208, 11.845], [1.528, 5.65, 5.412], [5.277, -0.038, 11.382], [9.491, 1.085, 6.533], [6.121, 3.895, 9.393], [8.904, 10.156, 6.081], [3.611, 9.394, 7.859], [0.962, 7.053, 6.094], [4.39, 3.576, 13.07], [0.114, 8.151, 9.705], [8.247, 7.073, 10.079], [1.179, 0.012, 9.802], [6.556, 5.187, 10.234], [8.265, 10.044, 11.768], [4.042, 7.859, 11.022], [8.875, 8.168, 7.807], [4.966, 9.235, 8.75], [0.256, 5.11, 8.126], [0.539, 6.612, 12.093], [-0.028, 5.345, 11.329], [3.306, 9.262, 6.26], [1.18, 9.058, 10.463], [5.165, 10.484, 9.758], [8.444, 2.309, 6.313], [3.245, 7.073, 24.287], [3.263, 10.909, 20.722], [3.241, 1.824, 24.29], [1.036, 10.41, 18.105], [6.743, 9.513, 24.346], [10.243, 11.016, 20.669], [4.99, 1.863, 22.336], [5.714, 9.189, 16.876], [10.244, 5.702, 22.815], [4.994, 3.116, 23.92], [1.494, 8.365, 23.917], [3.472, 4.47, 18.967], [8.492, 8.366, 23.917], [8.186, 3.521, 18.866], [1.555, 6.926, 20.248], [9.45, 8.88, 15.743], [8.492, 1.866, 22.335], [1.494, 3.115, 23.918], [8.809, 7.167, 16.652], [3.244, 9.514, 24.349], [1.539, 5.368, 18.915], [1.495, 4.587, 22.529], [1.489, 1.864, 22.334], [3.244, 4.264, 24.347], [10.242, 7.07, 24.288], [8.491, 7.115, 22.333], [7.23, 0.761, 16.437], [4.867, 7.404, 20.219], [6.742, 7.072, 24.287], [10.244, 4.261, 24.341], [6.284, 8.729, 19.716], [3.246, 10.952, 22.82], [1.506, 10.124, 19.999], [6.743, 1.823, 24.29], [6.743, 5.702, 22.816], [3.556, 3.858, 17.057], [10.207, 5.988, 20.677], [10.069, 4.558, 19.198], [4.706, 1.819, 20.148], [8.493, 9.838, 22.53], [6.743, 10.952, 22.82], [10.244, 9.51, 24.341], [6.744, 4.264, 24.344], [8.742, 1.843, 20.224], [4.991, 7.113, 22.33], [5.401, 3.728, 19.554], [1.358, 3.563, 15.085], [10.096, 3.256, 20.555], [6.647, 6.124, 20.557], [4.993, 4.586, 22.53], [4.993, 8.364, 23.917], [4.522, 1.654, 15.526], [6.776, 6.705, 16.792], [8.494, 3.116, 23.918], [6.675, 10.272, 18.399], [4.951, 3.754, 15.606], [4.993, 9.836, 22.531], [3.349, 5.858, 20.705], [9.803, 10.201, 17.185], [6.661, 5.079, 18.706], [10.245, 10.952, 22.818], [1.497, 9.838, 22.531], [3.244, 5.701, 22.817], [8.493, 4.588, 22.528], [8.589, 0.888, 18.398], [6.835, 0.926, 20.524], [3.008, 2.805, 19.752], [10.82, 8.486, 20.074], [2.99, 8.354, 19.899], [10.244, 1.82, 24.29], [1.492, 7.113, 22.333], [8.579, 6.054, 18.553], [9.672, 5.176, 16.217], [6.105, 0.905, 14.903], [4.844, 6.21, 18.562], [1.388, 2.26, 16.422], [10.841, 3.255, 17.69], [1.056, 5.617, 16.36], [5.118, 0.903, 18.48], [8.494, 8.808, 18.054], [8.89, 5.056, 11.597], [8.374, 2.885, 16.614], [10.862, 7.208, 17.181], [6.139, 8.076, 14.448], [1.441, 6.506, 14.725], [5.246, 7.564, 16.113], [2.857, 5.308, 13.262], [8.542, 7.724, 20.139], [10.546, 8.067, 13.861], [6.813, 2.659, 14.717], [8.516, 6.875, 14.524], [4.422, 5.522, 14.926], [6.416, 4.114, 16.884], [0.719, 10.255, 14.262]]}, "notes_on_the_results": {"known_limit": "Where our DFT code holds a lanthanide's 4f shell in the core, it uses pslibrary's PAW files with an added f projector. That projector was set by agreement with VASP, so a repeat in VASP isn't wholly independent. "}, "run_times": ["melt and quench of 2 cells with the learned potential PET-MAD, 64 runs (166 atoms): 2,149 to 7,914 s each on 4 vCPUs (AMD EPYC, Intel Xeon).", "r²SCAN relaxation in our DFT code, 128 runs (166 atoms): 129 to 959 s each on 16 vCPUs (AMD EPYC, Intel Xeon).", "HSE06 single point in our DFT code, 4 runs (166 atoms): 522 to 1,186 s each on 16 vCPUs (AMD EPYC, Intel Xeon)."]}